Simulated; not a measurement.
{"formula": "SrCa3Si2", "space_group": "Pmc2_1", "property": "lattice thermal conductivity", "of": {"temperature_K": 300}, "method": {"name": "the phonons' Boltzmann equation with three-phonon, four-phonon and isotope scattering, and wave-like tunnelling between branches, on forces from r²SCAN", "program": "The DFT code, phono3py 4.13 and FourPhonon 1.3, with our own scripts for the force constants", "known_error": "In our test of r²SCAN near 300 K on 44 crystals that are bonded in three dimensions, it lay typically 13% above single crystals' measured values and 50% above polycrystals', and one in ten was off by a factor of 2."}, "notes": ["Sr and Ca are ordered here on sites with like surroundings, over which a real sample may mix them at random. The conductivity is the ordered model's. Scattering by disorder is left out, so the disordered alloy's may be several times lower, above all where it mixes unlike masses.", "The conductivity is a mean over directions, for the perfect lattice as it is at 0 K, whether or not that survives to this temperature.", "The force constants were fitted to the forces in 118 randomly displaced supercells, with Born charges found by perturbation theory with r²SCAN.", "The strongest bonds set the cubic forces' share, which says little of a loosely held atom.", "The carriers' medians are weighted by the heat that each mode carries, and that of the free path needn't be the product of the other two. These medians follow whichever modes still carry the heat, so more scattering can raise them.", "Branches are counted from the lowest at each wavevector.", "The phonons' mesh has 637 wavevectors, and a listed mode's share of the heat is that of all its equivalent wavevectors together. The modes nearest Γ also stand for the longer waves that the mesh misses, so their shares, and those of the lowest frequencies, depend on the mesh.", "Tunnelling between branches is in the conductivity, and is left out of the shares of the heat and of the medians.", "An element's sites are numbered in the order in which the structure lists them.", "Wavevectors q are in the reciprocal axes of the conventional cell."], "values": {"conductivity_W_per_m_K": 1.7, "conductivity_by_axis_W_per_m_K": {"a": 1.8, "b": 1.6, "c": 1.7}, "isotopically_pure_conductivity_W_per_m_K": 1.7, "conductivity_in_100_nm_grains_W_per_m_K": 1.3, "conductivity_by_axis_within_one_100_nm_grain_W_per_m_K": {"a": 1.4, "b": 1.3, "c": 1.3}, "frequency_below_which_heat_is_carried_in_100_nm_grains_cm-1": {"50%": 59, "90%": 187}, "percent_of_heat_by_the_lowest_three_branches_in_100_nm_grains": 60, "lattice_thermal_diffusivity_mm2_per_s": 1.3, "isochoric_heat_capacity_MJ_per_m3_K": 1.35, "heat_carriers": {"median_free_path_nm": 18, "median_speed_km_per_s": 2.6, "median_lifetime_ps": 6.6, "percent_of_heat_capacity_that_carries_half_the_heat": 0.92}, "frequency_below_which_heat_is_carried_cm-1": {"50%": 49, "90%": 175}, "percent_of_heat_by_frequency_cm-1": {"0 to 50": 52, "50 to 75": 19, "75 to 100": 7, "100 to 125": 4, "125 to 150": 4, "150 to 175": 4, "175 to 200": 4, "200 to 225": 2, "over 225": 3}, "percent_of_heat_by_branch": {"1": 20, "2": 21, "3": 28, "4": 3, "5": 3, "6": 2, "7 to 36": 24}, "modes_that_carry_the_most_heat": [{"branch": 3, "at": "q = (1/13, 0, 0)", "equivalent_wavevectors": 2, "frequency_cm-1": 28, "speed_km_per_s": 5.1, "lifetime_ps": 35, "percent_of_heat": 4.0}, {"branch": 3, "at": "q = (0, 1/7, 0)", "equivalent_wavevectors": 2, "frequency_cm-1": 27, "speed_km_per_s": 5.0, "lifetime_ps": 33, "percent_of_heat": 3.6}, {"branch": 3, "at": "q = (0, 1/7, 1/7)", "equivalent_wavevectors": 4, "frequency_cm-1": 40, "speed_km_per_s": 4.7, "lifetime_ps": 15, "percent_of_heat": 2.6}, {"branch": 3, "at": "q = (1/13, 1/7, 1/7)", "equivalent_wavevectors": 8, "frequency_cm-1": 50, "speed_km_per_s": 4.7, "lifetime_ps": 7.9, "percent_of_heat": 2.5}, {"branch": 3, "at": "q = (0, 0, 1/7)", "equivalent_wavevectors": 2, "frequency_cm-1": 29, "speed_km_per_s": 4.8, "lifetime_ps": 18, "percent_of_heat": 2.1}, {"branch": 3, "at": "q = (1/13, 0, 1/7)", "equivalent_wavevectors": 4, "frequency_cm-1": 43, "speed_km_per_s": 5.2, "lifetime_ps": 8.7, "percent_of_heat": 1.9}, {"branch": 1, "at": "q = (1/13, 1/7, 1/7)", "equivalent_wavevectors": 8, "frequency_cm-1": 27, "speed_km_per_s": 2.8, "lifetime_ps": 16, "percent_of_heat": 1.8}, {"branch": 3, "at": "q = (1/13, 1/7, 0)", "equivalent_wavevectors": 4, "frequency_cm-1": 39, "speed_km_per_s": 4.9, "lifetime_ps": 9.9, "percent_of_heat": 1.8}], "heat_capacity_weighted_anharmonic_linewidth_percent_of_frequency": 2.1, "cubic_forces_at_classical_thermal_displacements_percent_of_harmonic": 17, "four_phonon_percent_of_heat_carrying_phonons_scattering": 9, "tunnelling_percent_of_conductivity": 13}, "structure": {"cell": {"a": 4.876, "b": 9.045, "c": 7.881}, "sites": [["Sr", "2a", 0, 0.0704, 0], ["Ca", "2a", 0, 0.3294, 0.3695], ["Ca", "2b", 0.5, 0.1801, 0.6691], ["Ca", "2b", 0.5, 0.4265, 0.043], ["Si", "2a", 0, 0.357, 0.7565], ["Si", "2b", 0.5, 0.1485, 0.28]], "relaxed_in": "r²SCAN", "starting_structure": "a calculated one from the Alexandria database"}, "ground_state": {"method": "r²SCAN", "program": "dft", "energy_above_hull_meV_per_atom": 6, "magnetic_order": "none"}, "notes_on_the_results": {"notes": ["The conductivity would be 9% higher without four-phonon scattering, and unchanged in the relaxation-time approximation.", "Our own correction for the longest sound waves, which phono3py's mesh samples poorly, gives 12% of the conductivity.", "The grains' walls are taken to scatter every phonon. The conductivity in grains includes 0.22 W/(m K) of tunnelling, which was calculated again with the walls' scattering added to the modes' widths. The values by axis within one grain include tunnelling.", "Tunnelling isn't calculated again for the mean values without four-phonon scattering and with one isotope of each element, but is held at 0.21 W/(m K).", "By the fitted force constants, the lowest optical mode at Γ is 81 cm⁻¹, moving the atoms mostly along b, with 76% of its kinetic energy on Sr and 19% on Ca (13% on Ca3); and the lowest mode of the waves that double the cell, at q = (0, 1/2, 0), is 45 cm⁻¹, moving the atoms mostly along a, with 55% of its kinetic energy on Sr, 26% on Ca (18% on Ca2) and 19% on Si (13% on Si1). A mode can be low because its atoms are heavy, so these shares needn't show which atom is held most loosely.", "A separate calculation of its harmonic spectrum, by frozen waves, found no imaginary mode at its own wavevectors.", "The remaining notes are on the crystal's structure and ground state.", "At its size, the gap in r²SCAN is typically 20 to 40% too narrow, by our tests, and can be under half the real one."]}, "run_times": {"this_property": ["Drawing of randomly displaced supercells: 1 s on 4 vCPUs (AMD EPYC).", "r²SCAN single point, 122 runs: from 5 s (36 atoms, 2×2×2 k-mesh) to 24 s (60 atoms, 2×2×2 k-mesh) on 16 vCPUs, summing to 28 min.", "r²SCAN DFPT permittivity and Born charges with their ground state (12 atoms, 120 k-points, further k-points of its own for the field's response): 1.7 min on 16 vCPUs (AMD EPYC).", "phono3py and FourPhonon, phonon Boltzmann transport with three-phonon scattering and randomly sampled four-phonon processes, after a fit of force constants to given forces (12 atoms, 637 three-phonon q-points): 3.1 min on 16 vCPUs (AMD EPYC).", "Together these used 8.9 vCPU-hours."]}}